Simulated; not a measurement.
{"formula": "SrLa5Ag6", "space_group": "Cmmm", "property": "Bader charges", "method": {"name": "r²SCAN, with Bader's analysis of the density", "program": "our DFT code", "known_error": "In our tests on over 100 crystals, our DFT code's and VASP's mean charges of an element differed by 0.01 e in the median, and by about 0.3 e at most, in perchlorates, where our DFT code's match a calculation with all the electrons."}, "notes": ["A Bader charge is not an oxidation state: in a salt it's usually smaller, and in an alloy it also counts how the atoms share the space.", "Our own script averages the atoms' charges, and gives any maximum of the density on a bond between two like atoms of a non-metal or metalloid to those atoms.", "Electrons between the atoms, as in an electride, count as an atom's unless the density has a maximum there."], "values": {"mean_charges_e": {"Sr": 1.28, "La": 1.32, "Ag": -1.32}, "mean_basin_volumes_Å3": {"Sr": 20.4, "La": 25.2, "Ag": 31.6}}, "structure": {"cell": {"a": 5.412, "b": 16.265, "c": 7.634}, "sites": [["Sr", "2a", 0, 0, 0], ["La", "2d", 0, 0, 0.5], ["La", "4i", 0, 0.3356, 0], ["La", "4j", 0, 0.3339, 0.5], ["Ag", "4l", 0, 0.5, 0.2613], ["Ag", "8n", 0, 0.1711, 0.2524]], "relaxed_in": "r²SCAN", "starting_structure": "a calculated one from the Alexandria database"}, "ground_state": {"method": "r²SCAN", "program": "our DFT code", "energy_above_hull_meV_per_atom": 14, "magnetic_order": "none"}, "run_times": {"this_property": ["Our DFT code, r²SCAN single point with Bader charges (12 atoms, 270 k-points): 20 s on 16 vCPUs (AMD EPYC)."]}}